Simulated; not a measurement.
{"formula": "NbWNi6", "space_group": "Pmm2", "property": "relaxed structure and formation energy", "method": {"name": "r²SCAN", "program": "dft", "known_error": "On alloys and other crystals with few anions or none in our tests, it missed measured formation enthalpies by 0.05 eV per atom and volumes by 1.5% on average. Its competing phases and elements may have used any of our builds. Put on one zero, their energies agreed within 0.13 meV per atom in nine of ten, but about one magnetic run in fifty ended in another state."}, "notes": ["A learned potential took the relaxation's first steps, and DFT finished it. No distortion of lower symmetry was looked for, except any that an order of spins or orbitals brings, so the crystal may be unstable against one.", "The values with spin–orbit coupling rest on a further run, with no atom moved. All the others leave it out.", "The hull is built from a list of measured and predicted phases of these elements, in the same method. Most of those were relaxed by a learned potential and then loosely by DFT, which in a few left the potential's cell as it was.", "In our tests the cohesive energies of 22 transition metals missed by 0.4 eV per atom on average, and a compound carries its elements' errors in proportion.", "The states at the Fermi level are averaged over about 0.1 eV.", "A label such as Ni1 counts that element's sites, in the structure's order.", "The formation energy is relative to bcc Nb, bcc W and ferromagnetic fcc Ni.", "Our list of phases has no other structure of this formula, so none was compared."], "structure": {"cell": {"a": 4.216, "b": 5.019, "c": 4.459}, "sites": [["Nb", "1a", 0, 0, 0], ["W", "1d", 0.5, 0.5, 0.3026], ["Ni", "1b", 0, 0.5, 0.9859], ["Ni", "1c", 0.5, 0, 0.3312], ["Ni", "2g", 0, 0.2559, 0.4924], ["Ni", "2h", 0.5, 0.254, 0.809]], "relaxed_in": "r²SCAN", "before_relaxation": {"source": "a calculated one, made by putting other elements into a structure from the Materials Project or the Crystallography Open Database and relaxing it with the learned potential PET-OMat", "space_group": "Pmm2", "cell": {"a": 4.242, "b": 5.072, "c": 4.504}, "sites": [["Nb", "1a", 0, 0, 0], ["W", "1d", 0.5, 0.5, 0.2995], ["Ni", "1b", 0, 0.5, 0.9851], ["Ni", "1c", 0.5, 0, 0.3281], ["Ni", "2g", 0, 0.256, 0.4908], ["Ni", "2h", 0.5, 0.2544, 0.8068]]}}, "values": {"formation_energy_eV_per_atom": -0.179, "energy_above_hull_meV_per_atom": 0, "cohesive_energy_eV_per_atom": 5.47, "band_gap_eV": 0.0, "states_at_fermi_level_per_eV_per_atom": 0.58, "unenhanced_sommerfeld_coefficient_mJ_per_K2_per_mol_of_atoms": 1.36, "density_g_per_cm3": 11.07, "volume_Å3_per_atom": 11.79, "magnetic_order": "none", "formation_energy_with_spin_orbit_eV_per_atom": -0.177, "band_gap_with_spin_orbit_eV": 0.0, "states_at_fermi_level_with_spin_orbit_per_eV_per_atom": 0.56, "dimensions_of_bonding": 3, "is_polar": true, "nearest_neighbours_Å": {"Ni–Ni": 2.45, "Nb–Ni": 2.51, "W–Ni": 2.51}, "neighbours": {"Nb": "12 Ni at 2.51 to 2.61 Å [anticuboctahedron]", "W": "12 Ni at 2.51 to 2.58 Å [anticuboctahedron]", "Ni1": "2 Nb at 2.51 Å, 8 Ni (2 at 2.52 and 6 at 2.57 Å) and 2 W at 2.54 Å [anticuboctahedron]", "Ni2": "8 Ni (2 at 2.48, 4 at 2.57 and 2 at 2.65 Å), 2 W at 2.51 Å and 2 Nb at 2.57 Å [anticuboctahedron]", "Ni3": "8 Ni at 2.45 to 2.57 Å, 2 Nb at 2.54 and 2.60 Å and 2 W at 2.58 Å [anticuboctahedron]", "Ni4": "8 Ni at 2.47 to 2.65 Å, 2 W at 2.52 and 2.57 Å and 2 Nb at 2.61 Å [anticuboctahedron]"}, "shortest_distances_of_other_pairs_Å": {"Nb–W": 3.54}, "lowest_mixture_of_other_formulas": [{"formula": "NbNi3", "space_group": "Pmmn", "share_of_atoms": 0.5, "formation_energy_eV_per_atom": -0.281, "structure_is_from": "the Materials Project"}, {"formula": "WNi3", "space_group": "Pmmn", "share_of_atoms": 0.5, "formation_energy_eV_per_atom": -0.068, "structure_is_by_analogy": true}], "energy_above_that_mixture_meV_per_atom": -5}, "notes_on_the_results": {"notes": ["The relaxed crystal is itself among the listed phases, one built by analogy with a form of NbMoNi₆.", "No lower state came from starting with parallel spins."]}, "run_times": {"relaxation_and_ground_state": ["The learned potential PET-OMat, first guess at the structure, which DFT may not use (8 atoms): 13 s on 4 vCPUs (Intel Xeon).", "r²SCAN single point, 5 runs (8 atoms): from 12 s (336 k-points, light settings) to 30 s (896 k-points) on 4 vCPUs (AMD EPYC), summing to 1.7 min.", "r²SCAN relaxation (8 atoms, 420 k-points, 6 steps): 12 s on 16 vCPUs (AMD EPYC).", "r²SCAN single point with band energies (8 atoms, 490 k-points, bands at 380 k-points): 17 s on 16 vCPUs (AMD EPYC).", "r²SCAN single point with density of states (8 atoms, 216 k-points, 1,728-point k-mesh for the density of states): 37 s on 4 vCPUs (AMD EPYC).", "r²SCAN+SOC single point with density of states (8 atoms, 216 k-points, 1,728-point k-mesh for the density of states): 34 s on 16 vCPUs (AMD EPYC).", "Together these used 27 vCPU-minutes."]}}